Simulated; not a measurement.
{"material": "amorphous Zr₆₀W₄₀ oxide", "nominal_atomic_percent": {"O": 70.59, "W": 11.76, "Zr": 17.65}, "how_its_cells_were_made": "The learned potential PET-MAD-S 1.6 cooled 6 melts of about 102 atoms (starting temperature 4100 to 4500 K) at 91 to 99 K/ps, with its pressure corrected to DFT's, to 45% of their starting temperature, and then to 300 K in a few ps. VASP, in r²SCAN+rVV10 without spin, then relaxed each glass's atoms and volume at 0 K. Springs kept the hot anions from pairing. So fast a quench leaves more disorder than a real glass has, and the composition may really crystallise or unmix.", "cells": 6, "density": {"method": "The volume that VASP's r²SCAN+rVV10 gave after the learned potential's quench.", "known_error": "It was 4% from the measured density (root mean square) in 45 oxide glasses and dense films.", "g_per_cm3": 5.88}, "thermal_conductivity": {"method": "Calculated by the harmonic theory of Allen and Feldman, in r²SCAN+rVV10 without spin, by our plane-wave PAW DFT code. That relaxed each cell's atoms again at its volume, to 0.003 eV/Å, and found its force constants by perturbation theory, at 500 eV and Γ. They were interpolated to 4×4×4 wavevectors, with the long-ranged forces of the Born charges. A mode's diffusivity sums its couplings to the others by the heat flux, and we gave that sum's delta function a Gaussian's standard deviation of 1.1 meV, which is four spacings of the lower half of the modes. The modes have Bose–Einstein statistics, and the structure is frozen at every temperature. Anharmonicity, the long free paths of sound waves, any electrons' heat and a film's interfaces are left out.", "known_error": "It usually reads low, and it failed its check on films. For about 55 bulk oxide glasses at room temperature, it gave a median 0.8 of the measured value, and 0.65 to 1.1 for eight in ten. About a quarter of those were measured as diffusivities, which we multiplied by our own heat capacities. For 19 oxide and nitride films the median was 0.8 too, but that range was 0.5 to 1.6, and it predicted the changes between one laboratory's films no better than assuming none. In–Zn and In–Ga–Zn oxides read 0.45 to 0.75, and no oxide of Hf or Zr could be checked. Other temperatures are nearly unchecked, and the cold values can be much lower still, as Si₃N₄'s was at 100 K.", "numerical_tests": "In tests on three to fourteen oxide cells each, other k-points, a higher cutoff or HSE06 moved the value at 300 K by under 2%. Twice the atoms moved Al₂O₃'s by 2%, and SiO₂'s by −1 ± 8%. VASP's force constants, with our own sum, agreed within 3% in two cells.", "at_300_k_w_per_m_k": 0.728, "its_standard_error_over_the_cells": 0.02, "by_cell_at_300_k_w_per_m_k": {"1": 0.68, "2": 0.784, "3": 0.694, "4": 0.697, "5": 0.799, "6": 0.712}, "thermal_diffusivity_at_300_k_mm2_per_s": 0.329, "by_temperature_w_per_m_k": {"100 K": 0.374, "150 K": 0.51, "200 K": 0.607, "250 K": 0.676, "300 K": 0.728, "400 K": 0.794, "500 K": 0.833, "600 K": 0.857}}, "minimum_thermal_conductivity": {"method": "Cahill and Pohl's formula, for comparison, with the speeds of sound from Voigt's averages of VASP's r²SCAN+rVV10 elastic constants. For those a learned potential proposed how the ions follow a strain.", "known_error": "For about 75 oxides and nitrides, the value at 300 K was a median 1.0 times the measured one, and 0.7 to 1.6 for eight in ten. Such cells' Young's moduli average about a fifth under the measured ones, so the speeds are probably a tenth low.", "longitudinal_and_transverse_speeds_km_per_s": [4.35, 2.32], "at_300_k_w_per_m_k": 0.8, "at_high_temperature_w_per_m_k": 0.87}, "thermodynamics": {"method": "Our harmonic sums over the same r²SCAN+rVV10 modes of our DFT code, at constant volume.", "known_error": "They weren't checked against measurements. They leave out anharmonicity, expansion, the glass transition and the configurational entropy.", "heat_capacity_j_per_g_k": {"100 K": 0.161, "150 K": 0.239, "200 K": 0.298, "250 K": 0.343, "300 K": 0.376, "400 K": 0.421, "500 K": 0.447, "600 K": 0.464}, "vibrational_entropy_at_300_k_j_per_k_and_mole_of_atoms": 20.1, "zero_point_energy_mev_per_atom": 71.7}, "vibrations": {"method": "Our sums over the same harmonic r²SCAN+rVV10 modes and Allen–Feldman diffusivities of our DFT code, with the cells pooled. A participation ratio is 1 where all atoms share a mode's energy equally.", "known_error": "They weren't checked against measurements. In four cells of various glasses, VASP's wavenumbers agreed within about 5 cm⁻¹ (root mean square). So small a cell describes the lowest band poorly, and overstates a localised mode's participation ratio.", "columns": ["per cent of the modes", "their mean diffusivity in mm²/s", "per cent of the conductivity at 300 K", "their mean participation ratio at Γ", "per cent of the infrared intensity at Γ, by the Born charges of every cell"], "by_wavenumber_per_cm": {"0 to 100": [10.2, 0.528, 22.0, 0.24, 0.8], "100 to 200": [17.1, 0.371, 25.1, 0.36, 4.8], "200 to 300": [17.5, 0.316, 20.3, 0.41, 12.7], "300 to 400": [15.6, 0.269, 13.8, 0.39, 17.0], "400 to 500": [12.2, 0.221, 7.7, 0.28, 14.9], "500 to 600": [6.6, 0.216, 3.4, 0.16, 11.5], "600 to 700": [5.5, 0.294, 3.1, 0.17, 12.1], "700 to 800": [5.5, 0.285, 2.4, 0.18, 15.3], "800 to 900": [4.9, 0.289, 1.7, 0.17, 7.8], "900 to 1000": [4.1, 0.126, 0.5, 0.09, 2.8], "1000 to 1100": [0.7, 0.01, 0.0, 0.03, 0.3]}}, "dielectric_response": {"method": "Perturbation theory in r²SCAN+rVV10 by our DFT code, on a shifted 2×2×2 mesh, with the ions' part from the harmonic modes at Γ. One soft mode can dominate that part in a cell, so these are medians over every cell.", "known_error": "These weren't themselves checked against measurements. In 356 oxide cells both constants were a median 2% above those of a method in VASP, whose static constant erred by about 25% against measured oxides. That one was 1.6 to 1.8 times too high for five of nine films with much La or Zr, and only 0.4 to 0.6 of the four highest measured constants, those of Nb₂O₅, SrTa₂O₆, LaLuO₃ and a bismuth borate.", "electronic_dielectric_constant": 4.21, "static_dielectric_constant": 17.8, "mean_born_charges_e": {"O": -2.27, "W": 5.5, "Zr": 5.44}}, "run_times": ["r²SCAN+rVV10 relaxation, perturbation theory with a field and Allen–Feldman sums in our DFT code, 6 runs (102 atoms): 592 to 772 s each on 16 vCPUs (AMD EPYC)."]}